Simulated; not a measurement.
{"material": "amorphous Pb₃₆Zr₃₄Al₃₀ oxide", "family": "optical oxide films and glasses", "design": {"base": "Zr", "second": "Al", "second_percent": 30, "third": "Pb", "third_percent": 36, "fourth": null, "fourth_percent": 0}, "nominal_atomic_percent": {"Al": 12.05, "O": 59.84, "Pb": 14.46, "Zr": 13.65}, "method": "One cell of this glass, which learned potentials quenched from the melt and DFT then relaxed. One cell's values scatter about the glass's. Springs kept the hot anions from pairing. So fast a quench leaves more disorder than a real glass has, and the composition may really crystallise or unmix. VASP then calculated the cells in r²SCAN+rVV10 at one k-point, without spin. A cell counts as relaxed if no force is over 0.15 eV/Å. A learned potential proposes how the ions follow a strain or a field, and directions in which it slides are pinned. That can leave one cell's modulus a fifth too high. The moduli are Voigt's averages, an upper bound. Neighbours are counted within 1.32 times the cation's usual distance to its three nearest anions, and their means are over the cations. The mean bond length averages each kind of bond's median. The formation energy is from the elements' crystals and molecules, whose runs had their own cutoff and k-meshes, with no correction. The electrons' responses are plain r²SCAN's. The spectrum is of independent electrons on a finer mesh, with the empty bands raised by HSE06's shift. Tauc's line is fitted where α is 30,000 to 200,000 per cm, and no gap is given where it ends well below the cells' lowest transitions. The index is at 633 nm, from ε∞ in a finite field, with that spectrum's dispersion.", "check_against_measurements": {"summary": "Against measurements on dense films and bulk glasses of oxides and oxynitrides, this method's mean error, and its root-mean-square error in a change, were: density 1% low and 5% (45 cases); Young's modulus 18% low and 21% (29 cases); index 1% high and 3% (34 cases); dielectric constant κ 3% low and 37% (76 cases); Tauc gap 13% low and 23% (31 cases, and 1 with no value). Over amorphous materials of all sorts, they were 1% high and 2% for 50 bond lengths, and 1% high and 13% for 53 coordination numbers. No formation energy or thermal conductivity was compared.", "properties": {"density": {"bar": "met", "least_change_taken_as_resolved": "12%"}, "Young's modulus": {"bar": "missed, with an error in a change of 21% (23% among films), against a bar of 11% and 64% for predicting no change", "least_change_taken_as_resolved": "26%"}, "refractive index": {"bar": "missed, with an error in a change of 4.1% among films, against a bar of 3.5% and 19% for predicting no change", "least_change_taken_as_resolved": "7%"}, "dielectric constant κ": {"bar": "missed, with an error in a change of 37% (45% among films), against a bar of 15% and 90% for predicting no change", "least_change_taken_as_resolved": "57%"}, "Tauc gap": {"bar": "missed, with an error in a change of 23%, against a bar of 9% and 39% for predicting no change", "least_change_taken_as_resolved": "26%"}, "mean bond length": {"bar": "missed, with an error in a change of 2.7% among films, against a bar of 2% and 22% for predicting no change", "least_change_taken_as_resolved": "4%"}, "mean coordination number": {"bar": "missed, with an error in a change of 13% (15% among films), against a bar of 10% and 69% for predicting no change", "least_change_taken_as_resolved": "17%"}}}, "known_limit": "In the comparison with measurements, five of nine films with much La or Zr had a calculated κ of 1.6 to 1.8 times the measured one, though two of LaLuO₃ had a third too little. So a rise in κ that comes from adding either may not be real.", "atoms_in_the_cell": {"Al": 12, "O": 61, "Pb": 15, "Zr": 14}, "density_g_per_cm3": 6.102, "youngs_modulus_gpa": 70.309, "mean_coordination": 4.951, "mean_bond_length_angstrom": 2.137, "formation_energy_ev_per_atom": -2.792, "static_dielectric_constant": 17.192, "refractive_index": 2.147, "tauc_gap_ev": 3.608, "bulk_modulus_gpa": 65.394, "shear_modulus_gpa": 26.616, "electronic_dielectric_constant": 4.376, "hse06_gap_between_levels_at_gamma_ev": 3.637, "failures": [], "structure_from_the_learned_potential": {"cubic_cell_side_angstrom": 11.611, "positions_angstrom": {"Al": [[7.088, 2.073, 5.817], [5.289, 1.684, 8.166], [4.089, 7.789, 8.842], [10.15, 2.366, 4.934], [5.253, 9.906, 10.767], [5.981, 9.458, 4.198], [10.258, 0.856, 11.379], [7.929, 1.541, 8.951], [6.523, 8.067, 7.029], [5.666, 6.599, 4.523], [4.46, 0.651, 4.06], [7.82, 5.365, 5.619]], "O": [[4.282, 5.907, 5.308], [8.674, 3.118, 8.491], [1.932, 10.708, 2.587], [8.786, 0.002, 8.661], [1.673, 2.854, 2.643], [4.245, 9.43, 9.441], [4.655, 9.199, 0.725], [1.067, 9.812, 5.724], [10.394, 7.416, 3.168], [7.667, 9.89, 4.001], [2.806, 8.024, 7.628], [8.764, 1.64, 10.71], [6.889, 3.879, 6.14], [4.462, 3.745, 3.0], [2.391, 3.955, 0.01], [11.457, 1.281, 4.288], [5.544, 7.171, 8.141], [2.463, 1.182, 0.309], [5.617, 1.796, 4.8], [7.933, 8.785, 7.804], [4.201, 1.04, 2.346], [1.698, 10.762, 8.488], [9.783, 10.708, 11.179], [0.912, 8.09, 10.053], [4.493, 2.95, 7.17], [0.091, 7.541, 6.936], [10.745, 5.964, 8.706], [5.129, 3.119, 0.571], [6.958, 9.813, 10.627], [9.321, 5.371, 4.832], [2.497, 1.983, 9.371], [10.919, 0.591, 1.45], [7.673, 3.088, 1.298], [5.641, 7.901, 3.389], [6.892, 6.874, 5.759], [0.056, 3.474, 9.118], [2.908, 0.557, 4.977], [10.603, 9.567, 8.317], [9.61, 8.332, 5.789], [10.88, 3.274, 6.249], [5.815, 9.305, 5.975], [1.173, 6.689, 4.603], [8.658, 1.603, 5.328], [0.086, 0.785, 10.278], [4.825, 10.604, 3.603], [2.266, 10.233, 11.473], [6.439, 5.09, 3.976], [11.469, 4.787, 2.096], [8.61, 5.667, 7.313], [4.6, 11.509, 11.159], [2.729, 3.781, 5.2], [3.583, 6.806, 10.194], [6.827, 1.296, 7.357], [6.295, 2.029, 9.642], [11.016, 9.987, 3.768], [5.422, 5.786, 0.79], [8.094, 5.664, 1.847], [9.915, 3.241, 3.408], [9.309, 7.859, 9.857], [10.916, 2.762, 0.244], [4.225, 0.326, 8.318]], "Pb": [[0.183, 10.171, 0.9], [10.928, 6.689, 10.77], [2.17, 5.95, 6.468], [8.971, 3.832, 11.295], [8.592, 10.463, 6.032], [1.877, 5.325, 2.934], [11.107, 0.301, 8.158], [2.56, 7.865, 0.144], [6.607, 1.28, 0.295], [6.79, 4.661, 8.333], [2.285, 2.21, 6.713], [9.208, 9.332, 2.552], [6.506, 7.67, 1.201], [3.697, 10.295, 6.738], [4.293, 4.661, 10.537]], "Zr": [[3.325, 2.674, 1.464], [9.753, 5.474, 2.957], [9.705, 7.535, 7.716], [6.279, 4.379, 1.958], [3.558, 10.937, 1.391], [11.374, 2.507, 2.28], [10.268, 4.163, 7.868], [11.405, 8.211, 4.905], [0.986, 8.878, 8.23], [1.091, 2.673, 10.581], [1.018, 11.236, 4.291], [4.689, 3.868, 5.051], [8.724, 9.831, 9.729], [2.887, 0.08, 9.926]]}}, "structure_relaxed_by_dft": {"cubic_cell_side_angstrom": 11.566, "positions_angstrom": {"Al": [[7.042, 2.062, 5.818], [5.245, 1.7, 8.169], [4.103, 7.721, 8.789], [10.122, 2.344, 4.928], [5.218, 9.917, 10.689], [5.96, 9.421, 4.148], [10.27, 0.855, 11.325], [7.897, 1.535, 8.898], [6.493, 8.046, 6.966], [5.645, 6.589, 4.469], [4.439, 0.644, 4.014], [7.76, 5.337, 5.578]], "O": [[4.266, 5.899, 5.268], [8.632, 3.095, 8.402], [1.944, 10.597, 2.599], [8.767, 0.017, 8.57], [1.703, 2.793, 2.681], [4.312, 9.362, 9.335], [4.669, 9.126, 0.674], [1.05, 9.79, 5.758], [10.359, 7.333, 3.189], [7.628, 9.92, 3.974], [2.806, 7.986, 7.599], [8.751, 1.608, 10.64], [6.828, 3.864, 6.14], [4.472, 3.705, 2.992], [2.369, 4.033, 0.042], [11.416, 1.257, 4.278], [5.554, 7.083, 8.077], [2.336, 1.296, 0.255], [5.606, 1.763, 4.766], [7.87, 8.801, 7.759], [4.17, 1.018, 2.297], [1.688, 10.721, 8.5], [9.806, 10.668, 11.108], [0.898, 8.05, 10.041], [4.457, 2.933, 7.124], [0.083, 7.503, 6.922], [10.663, 5.965, 8.677], [5.111, 3.096, 0.546], [6.928, 9.938, 10.582], [9.303, 5.262, 4.866], [2.446, 2.097, 9.299], [10.945, 0.561, 1.435], [7.658, 3.061, 1.294], [5.675, 7.87, 3.311], [6.879, 6.874, 5.693], [11.508, 3.507, 9.114], [2.908, 0.543, 4.938], [10.557, 9.526, 8.288], [9.551, 8.296, 5.755], [10.916, 3.223, 6.225], [5.738, 9.251, 5.911], [1.2, 6.667, 4.614], [8.625, 1.607, 5.354], [0.136, 0.812, 10.204], [4.799, 10.547, 3.503], [2.263, 10.201, 11.467], [6.431, 5.061, 3.981], [11.45, 4.712, 2.123], [8.53, 5.678, 7.288], [4.512, 11.48, 11.161], [2.706, 3.797, 5.152], [3.585, 6.76, 10.144], [6.758, 1.26, 7.339], [6.282, 2.047, 9.62], [10.991, 9.925, 3.74], [5.411, 5.744, 0.767], [8.069, 5.644, 1.858], [9.855, 3.174, 3.385], [9.21, 7.849, 9.832], [10.848, 2.73, 0.256], [4.177, 0.367, 8.409]], "Pb": [[0.189, 10.067, 0.926], [10.832, 6.659, 10.756], [2.171, 5.917, 6.481], [8.925, 3.799, 11.205], [8.601, 10.469, 6.001], [1.935, 5.27, 2.974], [11.092, 0.333, 8.086], [2.549, 7.775, 0.159], [6.584, 1.234, 0.297], [6.75, 4.707, 8.349], [2.221, 2.216, 6.668], [9.167, 9.25, 2.543], [6.547, 7.613, 1.104], [3.682, 10.29, 6.818], [4.267, 4.588, 10.456]], "Zr": [[3.304, 2.672, 1.449], [9.727, 5.397, 2.974], [9.65, 7.532, 7.698], [6.262, 4.349, 1.946], [3.599, 10.792, 1.453], [11.359, 2.465, 2.289], [10.192, 4.175, 7.779], [11.366, 8.166, 4.901], [0.982, 8.839, 8.216], [1.065, 2.76, 10.552], [1.034, 11.175, 4.296], [4.688, 3.854, 5.051], [8.689, 9.835, 9.679], [2.776, 0.177, 9.957]]}}, "run_times": ["melt and quench on the learned potential PET-MAD-S 1.6 (with VASP's single points, to correct its pressure), 6 runs (97 to 102 atoms): 3,457 to 6,679 s each on 4 vCPUs (AMD EPYC, Intel Xeon).", "r²SCAN+rVV10 relaxation in VASP, 6 runs (97 to 102 atoms): 372 to 1,242 s each on 16 vCPUs (AMD EPYC, Intel Xeon).", "r²SCAN response to a field in VASP, 4 runs (97 to 102 atoms): 1,659 to 2,988 s each on 16 vCPUs (AMD EPYC, Intel Xeon).", "r²SCAN response to a field in VASP (again, by damped steps, as the Born charges had missed their sum rule), 4 runs (97 to 102 atoms): 2,510 to 5,938 s each on 16 vCPUs (AMD EPYC).", "r²SCAN+rVV10 force constants in VASP, 4 runs (97 to 102 atoms): 618 to 967 s each on 16 vCPUs (AMD EPYC, Intel Xeon).", "r²SCAN+rVV10 elastic constants in VASP, 6 runs (97 to 102 atoms): 798 to 1,396 s each on 16 vCPUs (AMD EPYC, Intel Xeon).", "HSE06 levels in VASP, 4 runs (97 to 102 atoms): 264 to 365 s each on 16 vCPUs (AMD EPYC, Intel Xeon).", "r²SCAN optical spectrum in VASP, 4 runs (97 to 102 atoms): 676 to 948 s each on 16 vCPUs (AMD EPYC, Intel Xeon)."]}